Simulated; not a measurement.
{"formula": "Ho2ZrS5", "space_group": "Pnma", "property": "electric field gradients and quadrupole couplings", "method": {"name": "r²SCAN", "program": "our DFT code", "known_error": "In our tests on 74 crystals, 83 quadrupole couplings of various elements lay typically 10% from the measured ones, and within 25% four times in five, though small ones can be far off."}, "notes": ["The gradients are for atoms at rest. Vzz is the tensor's principal value of largest size. A coupling is the size of eQVzz/h, for the isotope's tabulated quadrupole moment Q (Stone, IAEA, INDC(NDS)-0833, 2021). A site's number counts its element's sites in the structure's order.", "Any hyperfine field from the 4f moments of Ho is left out.", "The remaining notes are on the crystal's structure and ground state.", "Ho is calculated as trivalent, with its 4f electrons held in the core, so their moment and levels are left out. Its PAW file is pslibrary's, regenerated with an added f projector that was set by agreement with VASP.", "The gap in r²SCAN is typically 20 to 30% too narrow, by our tests."], "caution": "Some of these results are doubtful; see the notes after them.", "values": {"sites": {"Ho": {"Vzz_1e21_V_per_m2": null}, "Zr": {"Vzz_1e21_V_per_m2": 4.31, "asymmetry": 0.91, "isotope": "91Zr", "quadrupole_coupling_size_MHz": 18.3, "highest_NQR_line_MHz": 4.92}, "S1": {"Vzz_1e21_V_per_m2": 1.97, "asymmetry": 0.28, "Vzz_axis": "along b", "isotope": "33S", "quadrupole_coupling_size_MHz": 3.3, "highest_NQR_line_MHz": 1.67}, "S2": {"Vzz_1e21_V_per_m2": -1.22, "asymmetry": 0.94, "Vzz_axis": "at 35° to its shortest bond (to Zr)", "isotope": "33S", "quadrupole_coupling_size_MHz": 2.05, "highest_NQR_line_MHz": 1.17}, "S3": {"Vzz_1e21_V_per_m2": -0.85, "asymmetry": 0.6, "Vzz_axis": "at 29° to its shortest bond (to Zr)", "isotope": "33S", "quadrupole_coupling_size_MHz": 1.43, "highest_NQR_line_MHz": 0.756}, "S4": {"Vzz_1e21_V_per_m2": 2.41, "asymmetry": 0.5, "Vzz_axis": "at 89° to its shortest bond (to Zr)", "isotope": "33S", "quadrupole_coupling_size_MHz": 4.05, "highest_NQR_line_MHz": 2.11}}}, "structure": {"cell": {"a": 11.565, "b": 7.702, "c": 7.233}, "sites": [["Ho", "8d", 0.1794, 0.0028, 0.0189], ["Zr", "4c", 0.4943, 0.25, 0.078], ["S", "4c", 0.2086, 0.25, 0.3068], ["S", "4c", 0.3184, 0.25, 0.8291], ["S", "4c", 0.4974, 0.25, 0.4502], ["S", "8d", 0.0962, 0.0369, 0.6596]], "relaxed_in": "r²SCAN", "starting_structure": "a calculated one from the Materials Project"}, "ground_state": {"method": "r²SCAN", "program": "our DFT code", "energy_above_hull_meV_per_atom": 0, "magnetic_order_without_4f_moments": "none"}, "notes_on_the_results": {"notes": ["In 10²¹ V/m², Vzz comes out as +7.51 (asymmetry 0.82) at Ho. That isn't given as a value, since the 4f electrons are frozen as a round shell, which leaves out their own gradient.", "By Löwdin's projections, S1's p orbital along the axis of Vzz holds 1.57 electrons, and the two across it 1.59 each on average; S2's p orbital along the axis of Vzz holds 1.60 electrons, and the two across it 1.59 each on average; S4's p orbital along the axis of Vzz holds 1.55 electrons, and the two across it 1.58 each on average. These counts move charge from anions to cations, so they compare only between sites with like neighbours, and to about 0.03 electron. In our tests an imbalance of under 0.2 electron followed the gradient poorly.", "Where the asymmetry is near 1, Vzz's sign and axis say little."]}, "run_times": {"this_property": ["Our DFT code, r²SCAN single point with electric field gradients (32 atoms, 72 k-points): 15 s on 16 vCPUs (AMD EPYC).", "Our DFT code, r²SCAN single point (32 atoms, 72 k-points): 22 s on 16 vCPUs (AMD EPYC).", "Together these used 9.9 vCPU-minutes."]}}